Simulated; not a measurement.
{"formula": "La11V4O26", "space_group": "P-1", "property": "relaxed structure and formation energy", "method": {"name": "r²SCAN", "program": "dft", "known_error": "On oxides and halides in our tests, it missed measured formation enthalpies by 0.07 eV per atom and volumes by 1% on average. Its competing phases and elements may have used any of our builds. Put on one zero, their energies agreed within 0.13 meV per atom in nine of ten, but about one magnetic run in fifty ended in another state."}, "notes": ["A learned potential took the relaxation's first steps, and DFT finished it. No distortion of lower symmetry was looked for, except any that an order of spins or orbitals brings, so the crystal may be unstable against one.", "The hull is built from a list of measured and predicted phases of these elements, in the same method. Most of those were relaxed by a learned potential and then loosely by DFT, which in a few left the potential's cell as it was.", "In our tests the cohesive energies of 22 transition metals missed by 0.4 eV per atom on average, and a compound carries its elements' errors in proportion.", "The states at the Fermi level are averaged over about 0.1 eV.", "A label such as La1 counts that element's sites, in the structure's order.", "The formation energy is relative to double hcp La, bcc V and O₂ molecules.", "Our list of phases has no other structure of this formula, so none was compared.", "Without a U, r²SCAN can turn an insulating oxide or halide with moments into a metal.", "r²SCAN can give a metal moments that are too large, or that the real one lacks, and can choose the wrong order."], "caution": "Some of these results are doubtful; see the notes after them.", "values": {"formation_energy_eV_per_atom": -3.462, "energy_above_hull_meV_per_atom": 0, "cohesive_energy_eV_per_atom": 6.77, "band_gap_eV": 0.0, "states_at_fermi_level_per_eV_per_atom": 0.22, "unenhanced_sommerfeld_coefficient_mJ_per_K2_per_mol_of_atoms": 0.53, "density_g_per_cm3": 5.43, "volume_Å3_per_atom": 16.03, "magnetic_order": "ferromagnetic", "kind_of_order_is_decided_in_this_method": false, "net_moment_μB_per_formula_unit": 1.0, "dimensions_of_bonding": 3, "is_polar": false, "nearest_neighbours_Å": {"V–O": 1.69, "La–O": 2.29}, "neighbours": {"La1": "8 O (6 at 2.41 to 2.54 and 2 at 3.15 Å)", "La2": "8 O at 2.39 to 2.93 Å [distorted LaO₈ cube]", "La3, La4 and La5": "7 O at 2.29 to 2.79 Å [more O from 3.20 Å]", "La6": "7 O at 2.35 to 2.69 Å", "V1": "4 O (1 at 1.71, 2 at 1.76 and 1 at 1.77 Å) [VO₄ tetrahedron, angles 97 to 123°]", "V2": "4 O at 1.69 to 1.74 Å [VO₄ tetrahedron, angles 101 to 115°]", "O1": "4 La at 2.40 to 2.60 Å", "O2": "1 V at 1.71 Å and 2 La at 2.56 and 2.93 Å", "O3, O9 and O10": "1 V at 1.69 to 1.72 Å and 2 La at 2.53 to 2.79 Å", "O4, O5 and O6": "1 V at 1.74 to 1.76 Å and 3 La at 2.45 to 2.78 Å", "O7 and O12": "4 La at 2.32 to 2.47 Å", "O8": "1 V at 1.77 Å and 3 La (1 at 2.53, 1 at 2.72 and 1 at 3.15 Å)", "O11 and O13": "4 La at 2.29 to 2.53 Å"}, "shortest_distances_of_other_pairs_Å": {"La–V": 3.43, "La–La": 3.67}, "lowest_mixture_of_other_formulas": [{"formula": "LaVO4", "space_group": "I4_1/amd", "share_of_atoms": 0.512, "formation_energy_eV_per_atom": -3.287, "structure_is_from": "the Materials Project"}, {"formula": "La2O3", "space_group": "P-3m1", "share_of_atoms": 0.427, "formation_energy_eV_per_atom": -3.683, "structure_is_from": "the Materials Project"}, {"formula": "LaVO3", "space_group": "Pnma", "share_of_atoms": 0.061, "formation_energy_eV_per_atom": -3.282}], "energy_above_that_mixture_meV_per_atom": -7}, "structure": {"cell": {"a": 7.086, "b": 10.186, "c": 10.284, "alpha": 77.74, "beta": 71.59, "gamma": 69.94}, "sites": [["La", "1a", 0, 0, 0], ["La", "2i", 0.0885, 0.6544, 0.8396], ["La", "2i", 0.2199, 0.0156, 0.5951], ["La", "2i", 0.3238, 0.3637, 0.3412], ["La", "2i", 0.3765, 0.0292, 0.1934], ["La", "2i", 0.48, 0.6694, 0.0465], ["V", "2i", 0.0984, 0.3178, 0.8078], ["V", "2i", 0.2219, 0.7278, 0.4568], ["O", "2i", 0.0152, 0.9058, 0.7994], ["O", "2i", 0.0188, 0.4622, 0.6964], ["O", "2i", 0.0306, 0.2706, 0.4984], ["O", "2i", 0.103, 0.7354, 0.0641], ["O", "2i", 0.1746, 0.3918, 0.9158], ["O", "2i", 0.1958, 0.9057, 0.406], ["O", "2i", 0.2662, 0.2737, 0.1685], ["O", "2i", 0.2682, 0.1552, 0.7519], ["O", "2i", 0.3239, 0.6842, 0.5973], ["O", "2i", 0.3604, 0.6311, 0.3244], ["O", "2i", 0.3619, 0.9199, 0.0094], ["O", "2i", 0.443, 0.5797, 0.8663], ["O", "2i", 0.4503, 0.1078, 0.3851]], "relaxed_in": "r²SCAN", "before_relaxation": {"source": "a calculated one from the Materials Project", "space_group": "P-1", "cell": {"a": 7.117, "b": 10.29, "c": 10.367, "alpha": 77.29, "beta": 71.42, "gamma": 69.79}, "sites": [["La", "1a", 0, 0, 0], ["La", "2i", 0.0904, 0.6572, 0.8429], ["La", "2i", 0.2213, 0.0149, 0.5949], ["La", "2i", 0.3225, 0.3613, 0.339], ["La", "2i", 0.3764, 0.03, 0.1922], ["La", "2i", 0.481, 0.6688, 0.0467], ["V", "2i", 0.0996, 0.3174, 0.8051], ["V", "2i", 0.2234, 0.7282, 0.4576], ["O", "2i", 0.0163, 0.9063, 0.8012], ["O", "2i", 0.0165, 0.4615, 0.6908], ["O", "2i", 0.0347, 0.2667, 0.4983], ["O", "2i", 0.1045, 0.7363, 0.0626], ["O", "2i", 0.1757, 0.3943, 0.9131], ["O", "2i", 0.1988, 0.9079, 0.4054], ["O", "2i", 0.2634, 0.2735, 0.1675], ["O", "2i", 0.2693, 0.1514, 0.752], ["O", "2i", 0.3249, 0.6845, 0.6009], ["O", "2i", 0.3632, 0.6314, 0.3238], ["O", "2i", 0.3635, 0.9184, 0.0109], ["O", "2i", 0.4455, 0.5799, 0.8674], ["O", "2i", 0.4509, 0.1075, 0.384]]}}, "notes_on_the_results": {"notes": ["Through its 7 to 8 O, each La shares edges with 6 to 10 La and 0 to 2 V, and corners with 0 to 2 La and 0 to 4 V. Through its 4 O, V1 shares edges with 3 La, and corners with 5 La. Through its 4 O, V2 shares an edge with 1 La, and corners with 7 La.", "The LaVO₄ in the mixture lies 10 meV per atom below a measured form, which is in space group P2_1/c (COD 2300278).", "The relaxed crystal is itself among the listed phases, one from the Materials Project, and the Materials Project or the COD lists a sample in its space group.", "The magnetic order is undecided, since the lowest states are too close to rank with confidence.", "Any gap is under 0.05 eV. Its Fermi level lies less than 0.1 eV above a gap of about 2.8 eV, with 1 electron between them for every 41 atoms, and less than 0.1 eV below a gap of about 0.5 eV, with 1 hole between them for every 41 atoms. A functional without exact exchange, or a high symmetry, can spread out a carrier that the real crystal traps."]}, "run_times": {"relaxation_and_ground_state": ["The learned potential PET-OMat, first guess at the structure, which DFT may not use (41 atoms): 16 s on 4 vCPUs (Intel Xeon).", "r²SCAN single point, 5 runs (41 atoms, spin-polarised): from 54 s (18 k-points) to 5.8 min (48 k-points, light settings) on 4 vCPUs, summing to 17 min.", "r²SCAN single point, 5 runs: from 17 s (41 atoms, 48 k-points, light settings) to 2.3 min (41 atoms, 144 k-points, spin-polarised) on 16 vCPUs, summing to 6.3 min.", "r²SCAN single point, 4 runs (spin-polarised): from 4 s (41 atoms, 64 k-points, light settings) to 7 s (82 atoms, 72 k-points) on one H100 GPU, summing to 23 s.", "r²SCAN relaxation (41 atoms, 72 k-points, spin-polarised, 8 steps): 2.3 min on 16 vCPUs (AMD EPYC).", "r²SCAN single point (82 atoms, 32 k-points, spin-polarised, light settings): 80 s on 16 vCPUs (AMD EPYC).", "r²SCAN single point with band energies (41 atoms, 144 k-points, bands at 227 k-points, spin-polarised): 11 s on one H100 GPU.", "r²SCAN single point with band energies (41 atoms, 144 k-points, bands at 54 k-points, spin-polarised): 4.3 min on 16 vCPUs (Intel Xeon).", "Together these used 4.9 vCPU-hours and 35 s of an H100."]}}